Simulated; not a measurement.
{"series": "Binding of L, with a charge of −1, to give Ga(III) with 3 × L, at a net charge of 0", "what_changes": "the ligand L", "about": "These values are gathered from the members' own records, and the series may have further members that aren't given here. A pair of members is compared in the methods that have both. The methods disagree on it if two put it in opposite orders, each by more than any stated margin, and it's otherwise too close to tell if one is within that margin. Signs are counted likewise. A percentage is null where the mean size is within the margin. Agreement between methods doesn't show that they're right.", "quantities": [{"quantity": "log₁₀ K of binding, with 12 outer waters", "methods_and_checks": ["Single points in def2-TZVPD and SMD water, with any CCSD(T) in a local approximation (DLPNO) and near its basis limit, on B3LYP-D4's structures and vibrations of the lowest forms that a learned potential proposed, at 25 °C. Any CCSD(T) has ωB97M-V's outer waters. All methods share their arrangements, which scatter by about 6 kJ/mol a solute, so small differences between members may be chance. Against 553 binding constants that were measured, or follow from measured constants, ωB97M-V's values with 12 outer waters were 2.5 powers of ten off on average (50% of their mean size), with a mean error of +1.8. The other methods' average misses were: PBE0-D3(BJ) 3.3, r²SCAN-D4 2.9, CCSD(T) 2.5 (on 131). Between like-charged cases that differ only in the ion or the ligand, the 2741 changes were off by 67% of their measured mean size, and 92% of the 1754 of a power of ten or more had the right sign. Within one oxidation state, the 2708 changes were off by 67% of their measured mean size, and 92% of the 1736 of a power of ten or more had the right sign. The check of ωB97M-V, whose marks were 2 powers of ten, 50% and 85%, was missed."], "members": [{"member": "acetate, as C₂H₃O₂⁻", "note": "[Ga(C₂H₃O₂)₂(H₂O)₄]⁺ + C₂H₃O₂⁻ ⇌ [Ga(C₂H₃O₂)₃(H₂O)₃] + H₂O.", "ωB97M-V": 2.2, "PBE0-D3(BJ)": 3.4, "r²SCAN-D4": 2.9}, {"member": "chloride, as Cl⁻", "note": "[GaCl₂(H₂O)₄]⁺ + Cl⁻ ⇌ [GaCl₃(H₂O)] + 3 H₂O.", "ωB97M-V": -3.1, "PBE0-D3(BJ)": 2.3, "r²SCAN-D4": -2.3, "CCSD(T)": 1.8}, {"member": "fluoride, as F⁻", "note": "[GaF₂(H₂O)₄]⁺ + F⁻ ⇌ [GaF₃(H₂O)₃] + H₂O.", "ωB97M-V": 3.6, "PBE0-D3(BJ)": 2.5, "r²SCAN-D4": 3.1, "CCSD(T)": 5.1}, {"member": "glycinate, as C₂H₄NO₂⁻", "note": "[Ga(C₂H₄NO₂)₂(H₂O)₂]⁺ + C₂H₄NO₂⁻ ⇌ [Ga(C₂H₄NO₂)₃] + 2 H₂O.", "ωB97M-V": 9.1, "PBE0-D3(BJ)": 9.7, "r²SCAN-D4": 7.8}, {"member": "nitrate, as NO₃⁻", "note": "[Ga(NO₃)₂(H₂O)₄]⁺ + NO₃⁻ ⇌ [Ga(NO₃)₃(H₂O)₃] + H₂O.", "ωB97M-V": -5.4, "PBE0-D3(BJ)": -5.8, "r²SCAN-D4": -5.8}, {"member": "peroxide, as HO₂⁻", "note": "[Ga(HO₂)₂(H₂O)₄]⁺ + HO₂⁻ ⇌ [Ga(HO₂)₃(H₂O)₂] + 2 H₂O.", "ωB97M-V": 1.3, "PBE0-D3(BJ)": 2.2, "r²SCAN-D4": 0.8, "CCSD(T)": 4.3}, {"member": "phosphate, as H₂PO₄⁻", "note": "[Ga(H₂PO₄)₂(H₂O)₄]⁺ + H₂PO₄⁻ ⇌ [Ga(H₂PO₄)₃(H₂O)₃] + H₂O. Its record lists a doubt.", "ωB97M-V": 0.8, "PBE0-D3(BJ)": 1.9, "r²SCAN-D4": 0.3}], "agreement": {"margin": 0.5, "all methods": {"on_each_member's_sign": {"agree": 5, "disagree": 1, "too_close_to_tell": 1}, "on_each_pair's_order": {"agree": 15, "disagree": 1, "too_close_to_tell": 5}}, "PBE0-D3(BJ) against ωB97M-V": {"on_each_member's_sign": {"agree": 6, "disagree": 1}, "on_each_pair's_order": {"agree": 15, "disagree": 1, "too_close_to_tell": 5}, "mean_difference": 1.1, "mean_absolute_difference_as_percent_of_the_mean_size": 42.0, "mean_absolute_difference_in_changes_between_members_as_percent_of_their_mean_size": 39.8}, "r²SCAN-D4 against ωB97M-V": {"on_each_member's_sign": {"agree": 6, "disagree": 0, "too_close_to_tell": 1}, "on_each_pair's_order": {"agree": 19, "disagree": 0, "too_close_to_tell": 2}, "mean_difference": -0.243, "mean_absolute_difference_as_percent_of_the_mean_size": 18.4, "mean_absolute_difference_in_changes_between_members_as_percent_of_their_mean_size": 15.1}, "CCSD(T) against ωB97M-V": {"on_each_member's_sign": {"agree": 2, "disagree": 1}, "on_each_pair's_order": {"agree": 3, "disagree": 0}, "mean_difference": 3.13, "mean_absolute_difference_as_percent_of_the_mean_size": 117.5, "mean_absolute_difference_in_changes_between_members_as_percent_of_their_mean_size": 50.7}}}, {"quantity": "log₁₀ K of binding, with no outer waters", "methods_and_checks": ["Single points in def2-TZVPD and SMD water, with any CCSD(T) in a local approximation (DLPNO) and near its basis limit, on B3LYP-D4's structures and vibrations of the lowest forms that a learned potential proposed, at 25 °C. Each species' form was chosen by ωB97M-V, allowing for outer waters, and so needn't be its lowest without them, or in another method. Against 553 binding constants that were measured, or follow from measured constants, ωB97M-V's values with no outer waters were 9.3 powers of ten off on average (185% of their mean size), with a mean error of +9.3. The other methods' average misses were: PBE0-D3(BJ) 10.0, r²SCAN-D4 10.1, LC-ωPBE-D3(BJ) 10.4, CCSD(T) 9.1 (on 188). Between like-charged cases that differ only in the ion or the ligand, the 2741 changes were off by 121% of their measured mean size, and 93% of the 1754 of a power of ten or more had the right sign. Within one oxidation state, the 2708 changes were off by 120% of their measured mean size, and 93% of the 1736 of a power of ten or more had the right sign. The check of ωB97M-V, whose marks were 2 powers of ten, 50% and 85%, was missed."], "members": [{"member": "acetate, as C₂H₃O₂⁻", "note": "[Ga(C₂H₃O₂)₂(H₂O)₄]⁺ + C₂H₃O₂⁻ ⇌ [Ga(C₂H₃O₂)₃(H₂O)₃] + H₂O.", "ωB97M-V": 9.5, "PBE0-D3(BJ)": 9.8, "r²SCAN-D4": 10.4, "LC-ωPBE-D3(BJ)": 9.4}, {"member": "chloride, as Cl⁻", "note": "[GaCl₂(H₂O)₄]⁺ + Cl⁻ ⇌ [GaCl₃(H₂O)] + 3 H₂O.", "ωB97M-V": 10.3, "PBE0-D3(BJ)": 12.6, "r²SCAN-D4": 9.9, "LC-ωPBE-D3(BJ)": 12.9, "CCSD(T)": 15.2}, {"member": "fluoride, as F⁻", "note": "[GaF₂(H₂O)₄]⁺ + F⁻ ⇌ [GaF₃(H₂O)₃] + H₂O.", "ωB97M-V": 17.5, "PBE0-D3(BJ)": 17.4, "r²SCAN-D4": 18.3, "LC-ωPBE-D3(BJ)": 16.7, "CCSD(T)": 19.0}, {"member": "glycinate, as C₂H₄NO₂⁻", "note": "[Ga(C₂H₄NO₂)₂(H₂O)₂]⁺ + C₂H₄NO₂⁻ ⇌ [Ga(C₂H₄NO₂)₃] + 2 H₂O.", "ωB97M-V": 17.0, "PBE0-D3(BJ)": 17.6, "r²SCAN-D4": 16.8, "LC-ωPBE-D3(BJ)": 18.4}, {"member": "nitrate, as NO₃⁻", "note": "[Ga(NO₃)₂(H₂O)₄]⁺ + NO₃⁻ ⇌ [Ga(NO₃)₃(H₂O)₃] + H₂O.", "ωB97M-V": 1.4, "PBE0-D3(BJ)": 1.2, "r²SCAN-D4": 2.0, "LC-ωPBE-D3(BJ)": 0.8}, {"member": "peroxide, as HO₂⁻", "note": "[Ga(HO₂)₂(H₂O)₄]⁺ + HO₂⁻ ⇌ [Ga(HO₂)₃(H₂O)₂] + 2 H₂O.", "ωB97M-V": 15.8, "PBE0-D3(BJ)": 17.0, "r²SCAN-D4": 16.4, "LC-ωPBE-D3(BJ)": 16.7, "CCSD(T)": 18.8}, {"member": "phosphate, as H₂PO₄⁻", "note": "[Ga(H₂PO₄)₂(H₂O)₄]⁺ + H₂PO₄⁻ ⇌ [Ga(H₂PO₄)₃(H₂O)₃] + H₂O. Its record lists a doubt.", "ωB97M-V": 9.0, "PBE0-D3(BJ)": 10.1, "r²SCAN-D4": 9.8, "LC-ωPBE-D3(BJ)": 9.7}], "agreement": {"margin": 0.5, "all methods": {"on_each_member's_sign": {"agree": 7, "disagree": 0}, "on_each_pair's_order": {"agree": 15, "disagree": 1, "too_close_to_tell": 5}}, "PBE0-D3(BJ) against ωB97M-V": {"on_each_member's_sign": {"agree": 7, "disagree": 0}, "on_each_pair's_order": {"agree": 18, "disagree": 0, "too_close_to_tell": 3}, "mean_difference": 0.743, "mean_absolute_difference_as_percent_of_the_mean_size": 7.2, "mean_absolute_difference_in_changes_between_members_as_percent_of_their_mean_size": 15.4}, "r²SCAN-D4 against ωB97M-V": {"on_each_member's_sign": {"agree": 7, "disagree": 0}, "on_each_pair's_order": {"agree": 16, "disagree": 0, "too_close_to_tell": 5}, "mean_difference": 0.443, "mean_absolute_difference_as_percent_of_the_mean_size": 5.3, "mean_absolute_difference_in_changes_between_members_as_percent_of_their_mean_size": 8.6}, "LC-ωPBE-D3(BJ) against ωB97M-V": {"on_each_member's_sign": {"agree": 7, "disagree": 0}, "on_each_pair's_order": {"agree": 18, "disagree": 0, "too_close_to_tell": 3}, "mean_difference": 0.586, "mean_absolute_difference_as_percent_of_the_mean_size": 8.8, "mean_absolute_difference_in_changes_between_members_as_percent_of_their_mean_size": 21.5}, "CCSD(T) against ωB97M-V": {"on_each_member's_sign": {"agree": 3, "disagree": 0}, "on_each_pair's_order": {"agree": 2, "disagree": 0, "too_close_to_tell": 1}, "mean_difference": 3.13, "mean_absolute_difference_as_percent_of_the_mean_size": 21.6, "mean_absolute_difference_in_changes_between_members_as_percent_of_their_mean_size": 47.2}}}, {"quantity": "the product's shortest bond from the centre to that ligand, in Å", "methods_and_checks": ["B3LYP-D4 in C-PCM water, with no outer waters. Each species' form was chosen by ωB97M-V, allowing for outer waters, and so needn't be its lowest without them, or in another method."], "members": [{"member": "acetate, as C₂H₃O₂⁻", "note": "In [Ga(C₂H₃O₂)₃(H₂O)₃].", "B3LYP-D4": 1.967}, {"member": "chloride, as Cl⁻", "note": "In [GaCl₃(H₂O)].", "B3LYP-D4": 2.186}, {"member": "fluoride, as F⁻", "note": "In [GaF₃(H₂O)₃].", "B3LYP-D4": 1.855}, {"member": "glycinate, as C₂H₄NO₂⁻", "note": "In [Ga(C₂H₄NO₂)₃].", "B3LYP-D4": 1.994}, {"member": "nitrate, as NO₃⁻", "note": "In [Ga(NO₃)₃(H₂O)₃].", "B3LYP-D4": 2.005}, {"member": "peroxide, as HO₂⁻", "note": "In [Ga(HO₂)₃(H₂O)₂].", "B3LYP-D4": 1.897}, {"member": "phosphate, as H₂PO₄⁻", "note": "In [Ga(H₂PO₄)₃(H₂O)₃].", "B3LYP-D4": 1.929}]}]}